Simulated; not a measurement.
{"formula": "HfCo", "space_group": "Immm", "property": "magnetic ground state among collinear orders", "method": {"name": "r²SCAN", "program": "dft", "known_error": "On metals of V to Ni other than oxides and halides in our tests, it told rightly whether a magnet has a net moment or is an antiferromagnet in 82 of 96, made strong magnets' net moments 14% too large on average, and gave moments to 13 of 22 that have no magnetic order. Its competing phases and elements may have used any of our builds. Put on one zero, their energies agreed within 0.13 meV per atom in nine of ten, but about one magnetic run in fifty ended in another state."}, "notes": ["The moments are spins alone, and a site's is that within a sphere whose radius is about 0.4 of its atom's shortest bond.", "A label such as Hf1 counts that element's sites, in the structure's order.", "The values with spin–orbit coupling rest on a further run, with no atom moved and the spins started along c. All the others leave it out.", "r²SCAN puts the magnetic metals Cr, Fe and Co too low in energy beside many of their compounds, so one that has been made can seem unstable, most of all where that element is among its competing phases.", "Plain r²SCAN's moments in the antiferromagnetic metals that we tested were about right where the measured ones are large, but 1 to 2 μB too high where those are about 2 μB or less. Plain r²SCAN also gives moments, small or large, to many metals that have no magnetic order."], "caution": "Some of these results are doubtful; see the notes after them.", "values": {"magnetic_order": "antiferromagnetic", "kind_of_order_is_decided_in_this_method": true, "net_moment_μB_per_formula_unit": 0.0, "site_moments_μB": {"Hf1": [0.17, -0.17], "Hf2": [0.1, -0.1], "Co1": [1.11, -1.11], "Co2": [0.71, -0.71]}, "with_spin_orbit": {"sizes_of_spin_moments_μB": {"Hf": 0.12, "Co": {"from": 0.72, "to": 1.11}}}, "without_it_on_the_same_k_points": {"sizes_of_spin_moments_μB": {"Hf": 0.12, "Co": {"from": 0.72, "to": 1.12}}}, "list_of_orders": [{"order": "the ground state's order (spins opposed in none of the Co1–Co2 pairs at 2.91 Å, 4/5 of the Co2–Co2 pairs at 4.05 Å and all of the Co1–Co2 pairs at 5.35 Å)", "energy_meV_per_magnetic_atom": -24}, {"order": "spins opposed in half of the Co1–Co2 pairs at 2.91 Å, 3/5 of the Co2–Co2 pairs at 4.05 Å and all of the Co1–Co2 pairs at 5.35 Å", "energy_meV_per_magnetic_atom": -24}, {"order": "spins opposed in half of the Co1–Co2 pairs at 2.91 Å, 3/5 of the Co2–Co2 pairs at 4.05 Å and none of the Co1–Co2 pairs at 5.35 Å", "energy_meV_per_magnetic_atom": -19.7}, {"order": "spins opposed in all of the Co1–Co2 pairs at 2.91 Å, 4/5 of the Co2–Co2 pairs at 4.05 Å and none of the Co1–Co2 pairs at 5.35 Å", "energy_meV_per_magnetic_atom": -17.4}, {"order": "parallel spins (0.4 to 0.9 μB on Co)", "energy_meV_per_magnetic_atom": 0}]}, "structure": {"cell": {"a": 3.157, "b": 4.212, "c": 14.205}, "sites": [["Hf", "2a", 0, 0, 0], ["Hf", "4j", 0.5, 0, 0.3262], ["Co", "2c", 0.5, 0.5, 0], ["Co", "4j", 0.5, 0, 0.143]], "relaxed_in": "r²SCAN", "starting_structure": "a calculated one from the Alexandria database"}, "ground_state": {"method": "r²SCAN", "program": "dft", "energy_above_hull_meV_per_atom": 109}, "notes_on_the_results": {"notes": ["By their coarse meshes of k-points, the list's energies can be several meV off.", "The crystal lies 109 meV per atom above another structure of this formula, a measured one (COD 1525530) in space group Pm-3m.", "Spins are parallel out to 3.16 Å, and opposed in all of the Co2–Co2 pairs at 4.02 Å and in none at 4.06 Å. The spins form (001) layers 2.0 to 3.0 Å apart, three up and three down.", "This is the lowest state found from 12 collinear starts. The list's distances and energies, per Co, are from rougher runs with fewer k-points, on the structure relaxed from parallel spins. With the two compared states relaxed and with the full k-points, this state lies 26 meV per Co below parallel spins. The list leaves out further states, from −15.3 up."]}}